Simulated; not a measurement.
{"formula": "TaFe5Pt6", "space_group": "Cmmm", "property": "orbital make-up of the electronic states", "method": {"name": "r²SCAN, with Löwdin's projections of the states", "program": "our DFT code", "known_error": "In our tests on 61 crystals, our DFT code and VASP agreed within 0.05 eV on a centre and 1 point on a share nine times in ten, but another choice of orbitals often changes a share by 10 to 60% of itself, and typically moves a centre by 0.1 eV, or by 0.3 for an early metal's d and 0.7 for a metal's p."}, "notes": ["Our DFT code projects the states on free atoms' orbitals, made orthogonal by Löwdin's method, and our own script averages over energy, so counts and shares are approximate.", "A shell's centre is the mean energy of the middle 80% of its filled states, over all its element's atoms, and its marks are the means around their 10% and 90% points. Its count includes its share of the bonds, so a formally empty shell has one too.", "Energies are from the Fermi level, and states are counted down to −12 eV, or −17 for Ta 5d. A shell may have gaps between its marks, so its centre is a mean and needn't be a level. Weight in a distant band can pull a mark far out, and the centre too.", "Densities of states are of both spins, and are converged to about 5%, except beside narrow peaks and in dips. Those at the Fermi level are averaged over about 0.1 eV, so beside a steep edge they take in its tail.", "The rest of the states lies in shells that aren't named, such as most elements' outer s, or in no orbital, as between the atoms. Most metals' empty p shells aren't projected on, so their neighbours' counts and shares take in part of that weight.", "These states are calculated without spin–orbit coupling, which would split Pt 5d and Ta 5d.", "The remaining notes are on the crystal's structure and ground state.", "r²SCAN puts the magnetic metals Cr, Fe and Co too low in energy beside many of their compounds, so one that has been made can seem unstable, most of all where that element is among its competing phases.", "r²SCAN can give a metal moments that are too large, or that the real one lacks, and can choose the wrong order."], "values": {"filled_shells": {"Ta 5d": {"electrons_per_atom": 3.9, "centre_eV": -3.68, "lower_mark_eV": -6.5, "upper_mark_eV": -0.7}, "Fe 3d": {"electrons_per_atom": 6.6, "centre_eV": -3.22, "lower_mark_eV": -5.5, "upper_mark_eV": -0.8}, "Pt 5d": {"electrons_per_atom": 9.0, "centre_eV": -4.08, "lower_mark_eV": -6.3, "upper_mark_eV": -1.7}}, "states_at_the_fermi_level_per_eV_per_atom": 0.53, "mean_states_per_eV_per_atom_in_ranges_from_the_fermi_level": {"−1.5 to 0 eV": 0.74, "−0.3 to 0 eV": 0.53, "0 to 0.3 eV": 0.49, "0 to 1.5 eV": 0.82}, "shares_at_the_fermi_level_percent": {"Fe 3d": 52, "Pt 5d": 21, "Ta 5d": 9, "the rest": 18}, "states_at_the_fermi_level_per_eV_per_atom_of_its_element": {"Ta 5d": 0.58, "Fe 3d": 0.65, "Pt 5d": 0.22}}, "structure": {"cell": {"a": 3.861, "b": 11.613, "c": 7.625}, "sites": [["Ta", "2a", 0, 0, 0], ["Fe", "2d", 0, 0, 0.5], ["Fe", "4i", 0, 0.3278, 0], ["Fe", "4j", 0, 0.3361, 0.5], ["Pt", "4l", 0, 0.5, 0.2492], ["Pt", "8n", 0, 0.1674, 0.2535]], "relaxed_in": "r²SCAN", "starting_structure": "a calculated one from the Alexandria database"}, "ground_state": {"method": "r²SCAN", "program": "our DFT code", "energy_above_hull_meV_per_atom": 10, "magnetic_order": "ferromagnetic"}, "notes_on_the_results": {"notes": ["Within 1.5 eV of the Fermi level the density of states, per eV and atom and averaged over about 0.1 eV, is highest (1.24) at +1.30 eV. Within 1.5 eV of the Fermi level it is lowest (0.46) at +0.25 eV."]}, "run_times": {"this_property": ["Our DFT code, r²SCAN single point with density of states (12 atoms, 500 k-points, 2,916-point k-mesh for the density of states, spin-polarised): 1.7 min on 16 vCPUs (AMD EPYC)."]}}